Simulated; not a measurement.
{"formula": "BaZn2As2", "space_group": "Pnma", "property": "point defect", "of": {"defect": "Pr on Ba's site"}, "method": {"name": "r²SCAN supercell at one k-point, searched from several starting structures in PBEsol, corrected for its size, and set against HSE06's band edges, with the 4f electrons of Pr held in the core, as many as Pr³⁺ has", "program": "VASP 6.6.1, with our DFT code for the band edges and the permittivity, and pydefect 0.10.1 for the correction", "known_error": "This sort of defect wasn't checked systematically, but donors' levels deeper than 0.1 eV were 0.4 eV from measured ones on average, and anion vacancies' 0.6 eV; any level at which the 4f shell of Pr gains or loses an electron is missing, and so is any charge that needs one; formation energies were 0.5 eV off for Schottky and Frenkel pairs, nearly all in halides, and a like calculation of neutral oxygen vacancies was 0.8 eV off."}, "notes": ["Only the nearest neighbours are listed, so longer bonds may be left out."], "caution": "Some of these results are doubtful; see the notes after them.", "values": {"host_band_gap_eV": 0.78, "stable_charges": [1, 0], "further_charges_may_be_stable": true, "transition_levels": [{"charges": "+1/0", "above_valence_band_eV": 0.77, "below_conduction_band_eV": 0.01, "kind": "shallow donor"}], "formation_energy_with_fermi_level_at_valence_band_top_eV": {"+1": 0.23, "0": 1.0}, "formation_energy_with_fermi_level_in_mid_gap_eV": 0.62, "growth_for_these_energies": {"favours_the_defect": "most", "chemical_potentials_from_elements_at_0_K_eV": {"Pr": -2.97, "Ba": -3.02}, "in_equilibrium_with": ["solid PrAs from the Materials Project", "solid PrZn₁₃ (structure by analogy)", "solid PrZn₃As₃ from the Materials Project"]}}, "structure": {"cell": {"a": 10.032, "b": 4.246, "c": 10.874}, "sites": [["Ba", "4c", 0.247, 0.25, 0.3262], ["Zn", "4c", 0.048, 0.25, 0.6172], ["Zn", "4c", 0.099, 0.25, 0.0505], ["As", "4c", 0.3504, 0.25, 0.0399], ["As", "4c", 0.4788, 0.25, 0.6595]], "relaxed_in": "r²SCAN", "starting_structure": "a measured one from the Crystallography Open Database"}, "ground_state": {"method": "r²SCAN", "program": "our DFT code", "energy_above_hull_meV_per_atom": 0, "magnetic_order": "none"}, "notes_on_the_results": {"notes": ["Charges from +1 to −1 were calculated, in a supercell of 60 atoms whose images lie 10.0 Å apart. There, at one mean-value k-point, away from Γ, VASP relaxed ten defect structures with PBEsol, and then, with r²SCAN, the best at each charge that the defect held. A relaxation stops, often at its first step in the second functional, once it is predicted to gain under 4 meV more in the first or 8 meV in the second, and that gain is counted. One that runs out of steps may have up to 50 meV left. The size correction (after Kumagai and Oba) uses a static permittivity of 19 to 24 by axis, from our DFT code's perturbation theory with r²SCAN. That functional gives this crystal a direct gap of only 0.54 eV, so the permittivity is a rough one, from a coarse k-mesh that avoids the points of high symmetry.", "Aligned by the mean electrostatic potential, HSE06's valence-band top lies 0.17 eV below r²SCAN's, and its conduction-band bottom 0.10 eV above r²SCAN's, whose gap is 0.51 eV with the supercell's settings. Unless it is said below, a deep level stays put while those edges move, so its depth changes by that edge's shift.", "The level (+1/0) is shallow: no deeper state of its electron was found by a search that began in PBEsol, and a hydrogen-like model with a calculated band mass of 0.34 free-electron masses binds it by under 0.01 eV.", "At a charge of +1, it has 7 As at 3.11 to 3.55 Å and 9 Zn at 3.33 to 3.81 Å, where Ba had 7 As at 3.28 to 3.60 Å and 9 Zn at 3.35 to 3.78 Å.", "The 4f electrons of Pr are held in the core, so any band edge, level or trapping that they would bring is left out. At a charge of −1 the extra electrons spread widely from each of the search's usual starting structures that settled in PBEsol, whose conduction band lies too low. So four distorted starting structures were relaxed again at a k-point where that band lies 0.58 eV higher. None gave a settled structure with those electrons localised in the gap. A DX centre isn't ruled out.", "With the Fermi level at the valence-band top, the formation energy is 2.39 eV at a charge of −1. By these runs that charge is never stable, and in a larger cell the defect may not keep it.", "The remaining notes are on the crystal's structure and ground state.", "Learned potentials relaxed some other structures of this formula and put them higher, and DFT didn't calculate them, so one may still be lower.", "At its size, the gap in r²SCAN is typically 20 to 40% too narrow, by our tests, and can be under half the real one."]}, "run_times": {"this_property": ["Our DFT code, r²SCAN single point (20 atoms, 24 k-points): 17 s on 4 vCPUs (Intel Xeon 6975P-C).", "Our DFT code, HSE06 single point (20 atoms, 32 k-points): 1.8 min on 32 vCPUs (AMD EPYC).", "Our DFT code, r²SCAN single point with band energies (20 atoms, 63 k-points, bands at 4 k-points): 18 s on 4 vCPUs (AMD EPYC 9R45).", "Our DFT code, r²SCAN DFPT permittivity and Born charges with their ground state (20 atoms, 20 k-points): 46 s on one H100 GPU.", "Our DFT code, r²SCAN DFPT Γ-point phonons with their ground state (20 atoms, 20 k-points): 24 min on 16 vCPUs (AMD EPYC).", "pydefect, finite-size charge corrections, 10 runs: 2 to 3 s each on 4 vCPUs (AMD EPYC), summing to 29 s.", "Its runs, timed or not, include those on the perfect crystal, and any on an element, but not those behind its hull of competing phases."]}}